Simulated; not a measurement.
{"formula": "HfCuGa", "space_group": "P6_3/mmc", "property": "orbital make-up of the electronic states", "method": {"name": "r²SCAN, with Löwdin's projections of the states", "program": "our DFT code", "known_error": "In our tests on 61 crystals, our DFT code and VASP agreed within 0.05 eV on a centre and 1 point on a share nine times in ten, but another choice of orbitals often changes a share by 10 to 60% of itself, and typically moves a centre by 0.1 eV, or by 0.3 for an early metal's d and 0.7 for a metal's p."}, "notes": ["Our DFT code projects the states on free atoms' orbitals, made orthogonal by Löwdin's method, and our own script averages over energy, so counts and shares are approximate.", "A shell's centre is the mean energy of the middle 80% of its filled states, over all its element's atoms, and its marks are the means around their 10% and 90% points. Its count includes its share of the bonds, so a formally empty shell has one too.", "Energies are from the Fermi level, and states are counted down to −12 eV, or −17 for Hf 5d, Ga 4s and Ga 4p. A shell may have gaps between its marks, so its centre is a mean and needn't be a level. Weight in a distant band can pull a mark far out, and the centre too.", "Densities of states are of both spins, and are converged to about 5%, except beside narrow peaks and in dips. Those at the Fermi level are averaged over about 0.1 eV, so beside a steep edge they take in its tail.", "The rest of the states lies in shells that aren't named, such as most elements' outer s, or in no orbital, as between the atoms. Most metals' empty p shells aren't projected on, so their neighbours' counts and shares take in part of that weight.", "These states are calculated without spin–orbit coupling, which would split Hf 5d.", "The remaining notes are on the crystal's structure and ground state.", "A real form can lie above another if it is made at high pressure or temperature. DFT can also misrank two forms, as r²SCAN puts rutile above anatase, and hcp Co above bcc."], "caution": "The crystal's structure or ground state is in some doubt; see the notes after the results.", "structure": {"cell": {"a": 4.189, "c": 6.306}, "sites": [["Hf", "2a", 0, 0, 0], ["Cu", "2c", "1/3", "2/3", 0.25], ["Ga", "2d", "1/3", "2/3", 0.75]], "relaxed_in": "r²SCAN", "starting_structure": "a calculated one from the Materials Project"}, "values": {"filled_shells": {"Hf 5d": {"electrons_per_atom": 3.1, "centre_eV": -2.31, "lower_mark_eV": -6.3, "upper_mark_eV": -0.2}, "Cu 3d": {"electrons_per_atom": 9.6, "centre_eV": -3.46, "lower_mark_eV": -4.2, "upper_mark_eV": -2.5}, "Ga 4s": {"electrons_per_atom": 1.2, "centre_eV": -7.04, "lower_mark_eV": -8.9, "upper_mark_eV": -2.8}, "Ga 4p": {"electrons_per_atom": 2.7, "centre_eV": -2.83, "lower_mark_eV": -6.0, "upper_mark_eV": -0.6}}, "states_at_the_fermi_level_per_eV_per_atom": 0.62, "mean_states_per_eV_per_atom_in_ranges_from_the_fermi_level": {"−1.5 to 0 eV": 0.61, "−0.3 to 0 eV": 0.75, "0 to 0.3 eV": 0.47, "0 to 1.5 eV": 0.33}, "shares_at_the_fermi_level_percent": {"Hf 5d": 62, "Ga 4p": 20, "Cu 3d": 13, "the rest": 5}, "states_at_the_fermi_level_per_eV_per_atom_of_its_element": {"Hf 5d": 1.16, "Cu 3d": 0.24, "Ga 4s": 0.005, "Ga 4p": 0.37}}, "ground_state": {"method": "r²SCAN", "program": "our DFT code", "energy_above_hull_meV_per_atom": 44, "magnetic_order": "none"}, "notes_on_the_results": {"notes": ["Within 1.5 eV of the Fermi level the density of states, per eV and atom and averaged over about 0.1 eV, is highest (0.78) at −0.20 eV. Within 1.5 eV of the Fermi level it is lowest (0.23) at +1.40 eV.", "The remaining notes are on the crystal's structure and ground state.", "The crystal lies 44 meV per atom above another structure of this formula, one from Alexandria in space group P6_3mc."]}, "run_times": {"this_property": ["Our DFT code, r²SCAN single point with density of states (6 atoms, 600 k-points, 3,564-point k-mesh for the density of states): 30 s on 4 vCPUs (Intel Xeon)."]}}